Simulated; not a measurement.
{"formula": "Lu3Ge4", "space_group": "Cmcm", "property": "plasma frequency and Fermi velocity", "method": {"name": "r²SCAN", "program": "The DFT code and BoltzTraP2 26.3.1", "known_error": "In our tests on 28 metals, its plasma frequencies missed the measured ones by 13% in the median and were mostly too high, most of all in the magnets Fe and FeSn, at 1.7 and 2.6 times the measured."}, "notes": ["BoltzTraP2 interpolated the bands from 947 irreducible k-points. The sums over the Fermi surface are at 300 K, without spin–orbit coupling. The plasma frequency is Drude's, unscreened. All electrons are taken to have one mean free path λ, which isn't calculated. Correlations that make electrons heavier are left out."], "values": {"plasma_frequency_eV": 3.37, "rms_fermi_velocity_1e5_m_per_s": 6.04, "resistivity_times_mean_free_path_1e-16_ohm_m2": 27.1, "lowest_plasma_frequency_eV": 2.9, "highest_plasma_frequency_eV": 3.75, "resistivity_times_mean_free_path_along_best_axis_1e-16_ohm_m2": 22.3, "resistivity_times_mean_free_path_along_worst_axis_1e-16_ohm_m2": 35.1}, "structure": {"cell": {"a": 3.96, "b": 10.421, "c": 14.007}, "sites": [["Lu", "4c", 0, 0.0521, 0.25], ["Lu", "8f", 0, 0.3337, 0.0969], ["Ge", "4a", 0, 0, 0], ["Ge", "4c", 0, 0.7822, 0.25], ["Ge", "8f", 0, 0.3764, 0.6087]], "relaxed_in": "r²SCAN", "starting_structure": "a calculated one from the Materials Project"}, "ground_state": {"method": "r²SCAN", "program": "dft", "energy_above_hull_meV_per_atom": 0, "magnetic_order": "none"}, "notes_on_the_results": {"notes": ["The plasma frequency is 3.75 eV along a, 3.42 along c and 2.90 along b, with a root mean square of 3.37. On their own k-mesh, these sums have 0.25 states per eV and atom at the Fermi level.", "The resistivity times λ is 22.3 × 10⁻¹⁶ Ω m² along a, 26.8 along c and 35.1 along b, with a harmonic mean of 27.1."]}, "run_times": {"this_property": ["r²SCAN single point with band energies, 8 runs (14 atoms, 160 k-points): from 14 s (bands at 60 k-points) to 48 s (bands at 320 k-points) on 16 vCPUs (AMD EPYC), summing to 4.6 min.", "BoltzTraP2, band interpolation and Boltzmann transport, 4 runs (14 atoms, 7 bands): from 3 s (60 irreducible k-points) to 8 s (947 irreducible k-points) on 4 vCPUs (AMD EPYC), summing to 22 s.", "Together these used 76 vCPU-minutes."]}}